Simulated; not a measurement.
{"formula": "Na2CeVF8", "space_group": "P2/m", "property": "effective masses", "method": {"name": "r²SCAN+U without spin–orbit coupling or phonons, as the bare bands' conductivity masses, averaged over each edge's carriers at 300 K", "program": "The DFT code and BoltzTraP2 26.3.1"}, "notes": ["A carrier's mass is the harmonic mean over directions.", "The distance to the next band is the least at one k-point, among the states within 0.1 eV of the edge.", "A density-of-states mass is that of one band with both spins which would hold as many carriers.", "The moments are held in their order, which a real crystal may have lost at 300 K. Another order, even of nearly the same energy, can halve or double a heavy mass.", "Values are capped at 50 mₑ. A heavier mass is only rough, and the interpolation's noise can make it far too light.", "These masses can depend strongly on the U, and with the same U two codes differed by a quarter in one of our tests. Real carriers in such a crystal may hop as small polarons, which are left out.", "Coordinates of k are in the reciprocal axes of the conventional cell.", "The remaining notes are on the crystal's structure and ground state.", "In our tests on five chlorides and bromides, the gap in r²SCAN with a U was up to 1.5 eV too narrow. We have tested no fluoride, whose gap may be several eV too narrow.", "r²SCAN+U can choose the wrong magnetic order, or give one to a crystal that really has none."], "caution": "Some of these results are doubtful; see the notes after them.", "values": {"electron_mass_mₑ": 6.5, "electron_masses_by_direction_mₑ": {"along a": 2.2, "along b": "over 50", "normal to the ab plane": "over 50"}, "electron_density_of_states_mass_mₑ": 8.3, "effective_density_of_conduction_states_at_300_K_per_cm3": 6e+20, "conduction_bottom_at": "zone-boundary point k = (0.5, 0, 0)", "distance_to_the_next_conduction_band_of_its_spin_eV": 1.25, "distance_to_the_conduction_bottom_of_the_other_spin_eV": 1.21, "hole_mass_mₑ": "over 50", "hole_masses_by_direction_mₑ": {"at 9° from a": "over 50", "at 9° from the normal to the ab plane": "over 50", "along b": "over 50"}, "hole_density_of_states_mass_mₑ": 25, "effective_density_of_valence_states_at_300_K_per_cm3": 3.1e+21, "valence_top_at": "zone-boundary point k = (0, 0.5, 0)", "distance_to_the_next_valence_band_of_its_spin_eV": 1.01, "distance_to_the_valence_top_of_the_other_spin_eV": "over 3"}, "structure": {"cell": {"a": 4.198, "b": 7.168, "c": 5.367, "beta": 92.67}, "sites": [["Na", "2i", 0, 0.2706, 0], ["Ce", "1g", 0.5, 0, 0.5], ["V", "1h", 0.5, 0.5, 0.5], ["F", "2m", 0.0346, 0, 0.253], ["F", "2n", 0.1296, 0.5, 0.2819], ["F", "4o", 0.3973, 0.2823, 0.7186]], "relaxed_in": "r²SCAN+U (U = 1 eV on Ce and 1 eV on V)", "starting_structure": "a calculated one from the Alexandria database"}, "ground_state": {"method": "r²SCAN+U", "program": "dft", "energy_above_hull_meV_per_atom": 81, "magnetic_order": "ferromagnetic", "kind_of_order_is_decided_in_this_method": false}, "notes_on_the_results": {"notes": ["Electrons, whose edge lies at the zone-boundary point k = (0.5, 0, 0): 2.19 mₑ along a, 240 along b and 1200 normal to the ab plane, with a harmonic mean of 6.51. Their density-of-states mass, that of one band with both spins which would hold as many carriers as all their valleys do, is 8.27 mₑ. At the edge's own wavevector, the next band of its spin lies 1.37 eV higher. Among the states within 0.1 eV of the edge, that vertical distance falls to about 1.25 eV. The other spin's edge lies about 1.21 eV higher.", "Holes, whose edge lies at the zone-boundary point k = (0, 0.5, 0): 120 mₑ at 9° from a, 190 at 9° from the normal to the ab plane and over 100000 along b, with a harmonic mean of 230. Their density-of-states mass, that of one band with both spins which would hold as many carriers as all their valleys do, is 25.0 mₑ. At the edge's own wavevector, the next band of its spin lies 1.01 eV lower. Among the states within 0.1 eV of the edge, that vertical distance is no smaller. The other spin's edge lies about 3.84 eV lower.", "The gap of these bands, 0.77 eV, is well under HSE06's, 2.85, but HSE06 can overstate the gaps of such compounds, so either may be the nearer.", "The conduction band may be cerium's 4f, which r²SCAN misplaces.", "The remaining notes are on the crystal's structure and ground state.", "The magnetic order is undecided, since the lowest states are too close to rank with confidence."], "on_the_method": {"known_error": "We have no test on magnets or on bands as narrow as its electrons' and holes', whose masses depend strongly on the functional and the U, and whose real carriers often hop as small polarons."}}, "run_times": {"this_property": ["r²SCAN+U single point with band energies, 4 runs (12 atoms, 240 k-points, spin-polarised): from 32 s (bands at 320 k-points) to 75 s (bands at 265 k-points) on 16 vCPUs, summing to 3.8 min.", "BoltzTraP2, band interpolation and Boltzmann transport (12 atoms, 2 bands, 330 irreducible k-points): 3 s on 4 vCPUs (AMD EPYC).", "Together these used 61 vCPU-minutes."]}}